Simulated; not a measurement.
{"formula": "Y2ZnRhO6", "space_group": "P2_1/c", "property": "relaxed structure and formation energy", "method": {"name": "r²SCAN", "program": "dft", "known_error": "On oxides and halides in our tests, it missed measured formation enthalpies by 0.07 eV per atom and volumes by 1% on average. Its competing phases and elements may have used any of our builds. Put on one zero, their energies agreed within 0.13 meV per atom in nine of ten, but about one magnetic run in fifty ended in another state."}, "notes": ["A learned potential took the relaxation's first steps, and DFT finished it. No distortion of lower symmetry was looked for, except any that an order of spins or orbitals brings, so the crystal may be unstable against one.", "The hull is built from a list of measured and predicted phases of these elements, in the same method. Most of those were relaxed by a learned potential and then loosely by DFT, which in a few left the potential's cell as it was.", "In our tests the cohesive energies of 22 transition metals missed by 0.4 eV per atom on average, and a compound carries its elements' errors in proportion.", "A label such as O1 counts that element's sites, in the structure's order.", "Our list of phases has no other structure of this formula, so none was compared.", "Its gap is called direct or indirect in the zone of the magnetic cell, which is twice as large as the crystal's primitive cell and folds its bands.", "The calculation leaves out spin–orbit coupling, which is strong on Rh, and can change or remove the moments, and with them the order and any gap.", "r²SCAN can choose the wrong magnetic order, or give one to a crystal that really has none."], "caution": "Some of these results are doubtful; see the notes after them.", "structure": {"cell": {"a": 5.297, "b": 5.68, "c": 9.204, "beta": 124.44}, "sites": [["Y", "4e", 0.2215, 0.0775, 0.747], ["Zn", "2a", 0, 0, 0], ["Rh", "2d", 0.5, 0, 0.5], ["O", "4e", 0.1266, 0.1917, 0.44], ["O", "4e", 0.2603, 0.7022, 0.4373], ["O", "4e", 0.3765, 0.0428, 0.2546]], "relaxed_in": "r²SCAN", "before_relaxation": {"source": "a guess, made by putting other elements into another crystal's structure, and relaxing or resizing it with learned potentials", "space_group": "P2_1/c", "cell": {"a": 5.264, "b": 5.685, "c": 9.253, "beta": 124.6}, "sites": [["Y", "4e", 0.2246, 0.0795, 0.7488], ["Zn", "2a", 0, 0, 0], ["Rh", "2d", 0.5, 0, 0.5], ["O", "4e", 0.1299, 0.1883, 0.4413], ["O", "4e", 0.2605, 0.6974, 0.4389], ["O", "4e", 0.3729, 0.0408, 0.2528]]}}, "values": {"formation_energy_eV_per_atom": -2.532, "energy_above_hull_meV_per_atom": 39, "cohesive_energy_eV_per_atom": 5.75, "band_gap_eV": 0.29, "gap_is_direct": true, "least_direct_gap_eV": 0.29, "density_g_per_cm3": 6.43, "volume_Å3_per_atom": 11.42, "magnetic_order": "antiferromagnetic", "kind_of_order_is_decided_in_this_method": true, "net_moment_μB_per_formula_unit": 0.0, "dimensions_of_bonding": 3, "is_polar": false, "nearest_neighbours_Å": {"Rh–O": 1.98, "Zn–O": 2.06, "Y–O": 2.24}, "neighbours": {"Y": "8 O at 2.24 to 2.73 Å [1 more O at 3.23 Å]", "Zn": "6 O (4 at 2.06 and 2 at 2.11 Å) [ZnO₆ octahedron]", "Rh": "6 O (2 at 1.98, 2 at 1.99 and 2 at 2.04 Å) [RhO₆ octahedron]", "O1": "1 Rh at 2.04 Å, 1 Zn at 2.06 Å and 3 Y (1 at 2.26, 1 at 2.48 and 1 at 2.66 Å)", "O2": "1 Rh at 1.99 Å, 1 Zn at 2.11 Å and 3 Y (1 at 2.29, 1 at 2.46 and 1 at 2.73 Å)", "O3": "1 Rh at 1.98 Å, 1 Zn at 2.06 Å and 2 Y at 2.24 and 2.29 Å"}, "shortest_distances_of_other_pairs_Å": {"Y–Zn": 3.05, "Y–Rh": 3.08, "Y–Y": 3.7, "Zn–Rh": 3.8}, "lowest_mixture_of_other_formulas": [{"formula": "Y2Rh2O7", "space_group": "Fd-3m", "share_of_atoms": 0.55, "formation_energy_eV_per_atom": -2.32, "structure_is_by_analogy": true}, {"formula": "Y2O3", "space_group": "Ia-3", "share_of_atoms": 0.25, "formation_energy_eV_per_atom": -3.871, "structure_is_from": "the Materials Project"}, {"formula": "ZnO", "space_group": "P6_3mc", "share_of_atoms": 0.2, "formation_energy_eV_per_atom": -1.636, "structure_is_from": "the Materials Project"}], "energy_above_that_mixture_meV_per_atom": 39}, "notes_on_the_results": {"notes": ["Through its 8 O, Y shares faces with 1 Zn and 1 Rh, edges with 4 Y, 2 Zn and 2 Rh, and corners with 6 Y, 1 Zn and 1 Rh. Through its 6 O, Zn shares faces with 2 Y, edges with 4 Y, and corners with 2 Y and 6 Rh. Through its 6 O, Rh shares faces with 2 Y, edges with 4 Y, and corners with 2 Y and 6 Zn.", "The formation energy is relative to hcp Y (ferromagnetic in r²SCAN, unlike the real metal; the moments lower that metal by about 40 meV per Y atom), hcp Zn, fcc Rh and O₂ molecules.", "The relaxed crystal is itself among the listed phases, one built by analogy with a form of La₂ZnRhO₆.", "Without a U, the gap in r²SCAN of a compound with moments on an open d shell can be several times too narrow."]}, "run_times": {"relaxation_and_ground_state": ["The learned potential PET-MAD, first guess at the structure, which DFT may not use (20 atoms): 13 s on 4 vCPUs (AMD EPYC).", "r²SCAN single point, 2 runs (20 atoms): 11 s (120 k-points, light settings) and 28 s (48 k-points, spin-polarised) on 4 vCPUs (AMD EPYC).", "r²SCAN single point, 15 runs (spin-polarised): from 9 s (20 atoms, 120 k-points, light settings) to 77 s (40 atoms, 210 k-points) on 16 vCPUs (AMD EPYC), summing to 7.0 min.", "r²SCAN relaxation, 2 runs (spin-polarised): 43 s (20 atoms, 180 k-points, 8 steps) and 2.1 min (40 atoms, 210 k-points, 4 steps) on 16 vCPUs (AMD EPYC).", "r²SCAN single point with band energies, 3 runs (40 atoms, 210 k-points, spin-polarised): from 94 s (bands at 24 k-points) to 2.5 min (bands at 116 k-points) on 16 vCPUs (AMD EPYC), summing to 6.0 min.", "Together these used 4.3 vCPU-hours."]}}